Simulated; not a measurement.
{"title": "Br* + H* → HBr(g), at neighbouring atoms of two dimers in one row (Ge–Br and Sn–H) on Ge(001)-2×1", "sort": "recombinative desorption", "process": "epitaxy on Ge from the vapour, or its doping, pretreatment or contamination", "equation": "Br* + H* → HBr(g)", "surface": "Ge(001)-2×1: rows of dimers, eight to a cell. It is clean but for the reacting site. The site is neighbouring atoms of two dimers in one row (Ge and Sn), of which the first bears Br and the second H. In the equation, * marks a group on the surface.", "series": [{"series": "recombinative desorption, as the reaction changes (crystal: Ge; face: (001)-2×1; cover of the other sites: none; site: neighbouring atoms of two dimers in one row; site's atoms: Ge and Sn)", "what_changes": "the reaction", "here": "Br* + H* → HBr(g), at neighbouring atoms of two dimers in one row (Ge–Br and Sn–H)"}, {"series": "recombinative desorption, as the site's atoms change (reaction: Br* + H* → HBr(g); crystal: Ge; face: (001)-2×1; cover of the other sites: none; site: neighbouring atoms of two dimers in one row)", "what_changes": "the site's atoms", "here": "at neighbouring atoms of two dimers in one row (Ge–Br and Sn–H)"}, {"series": "recombinative desorption, as the site changes (reaction: Br* + H* → HBr(g); crystal: Ge; face: (001)-2×1; cover of the other sites: none; site's atoms: Ge and Sn)", "what_changes": "the site", "here": "at neighbouring atoms of two dimers in one row (Ge–Br and Sn–H)"}, {"series": "recombinative desorption, as the cover of the other sites changes (reaction: Br* + H* → HBr(g); crystal: Ge; face: (001)-2×1; at neighbouring atoms of two dimers in one row (Ge–Br and Sn–H))", "what_changes": "the cover of the other sites", "here": "none"}], "method": {"slab": "The slab has 7 atomic layers, and was built at the bulk's r²SCAN+rVV10 lattice constants. Its lowest two layers are held, as is the underside's ending of H. The top's reconstruction and cover were chosen, and weren't tested against others. For this record DFT relaxed all but the 64 held atoms of the slab's 146 (SnGe₁₁₁H₃₃Br), in a periodic cell of 16.00 by 16.00 Å at 90° (2.56 nm²) that is 25 Å high.", "dft": "Plane-wave PAW DFT in our DFT code, with a cutoff of 510 eV (around which the plane waves fade out), the single k-point (0.25, 0.25), Gaussian smearing of 0.02 eV and a dipole correction. Each gas is one molecule in a box, at the same cutoff. Structures were converged on r²SCAN+rVV10's own forces, to 0.03 eV/Å unless a doubt says otherwise, by our optimiser, in which a learned potential only chooses the next point. Each energy is then a single point with a search for lower electronic states, magnetic ones included. The values in HSE06-D3(BJ), rev-vdW-DF2 and RPBE are such single points on r²SCAN+rVV10's structures, and not those methods' own minima or saddles. RPBE has no dispersion term, so can put a state that dispersion binds, as it does a large adsorbed molecule, far too high.", "search": "Paths were searched with the potential PET-MAD (PET-MAD-S 1.6, learned from r²SCAN without spin), with D3(BJ) added. From 1 choice of reacting atoms it relaxed 283 poses with the bonds half made, tried to climb from 1 of them to saddles, and drove the bonds from 30 other starts, and found 31 paths, repeats included. One of the lowest paths was then tried in DFT. A path, or another reaction altogether, may exist.", "zero_point_terms": "They are harmonic, from the vibrations of 9 atoms at and around the reacting bonds, with all the others held. Each is for r²SCAN+rVV10's own states, and needn't suit a method whose value is between others."}, "known_errors": ["This sort of step missed our check against measurements. Against 6 measured barriers to the desorption of H₂ from Si, Ge and diamond, and of HCl and HBr from Ge, with zero-point terms added and the lowest of our mechanisms for each, r²SCAN+rVV10 was off by 0.33 eV on average (15% of their mean size), and too high in 4. On the same structures the error was 0.34 eV (15%) in HSE06-D3(BJ), 0.43 eV (19%) in rev-vdW-DF2, 0.49 eV (21%) in RPBE. Of 8 differences over 0.3 eV between those cases, r²SCAN+rVV10 had the right sign in 8, and was off by 0.63 eV (39%) on average. Most of the references rest on desorption peaks with an assumed prefactor, and are uncertain by about 15%. The largest misses, on diamond, are each for one mechanism. ", "In 94 random steps of this kind, a second search with two to four times the tries found a path more than 0.1 eV lower, or one with no barrier, in 6, where barriers averaged 1.0 eV. Six slower ones hadn't ended, and neither search can find a mechanism that wasn't among its routes.", "On our structures, mostly of non-metals, VASP's single points repeated 133 of r²SCAN+rVV10's barriers to 0.008 eV on average (1% of their mean size), and 159 reaction energies to 0.012 eV (1%). A finer k-mesh moved such values by under 0.01 eV on average (under 1%), and by 0.17 eV at most.", "Energies are electronic ones, extrapolated to no smearing, with no zero-point, thermal or entropy terms and no spin–orbit coupling. They hold for this slab and coverage, and the slab's size wasn't varied for this case."], "reacting_bonds": {"where_the_product's_search_began": "the two groups join and leave", "bonds_to_form": ["Br146–H145"], "bonds_to_break": ["Sn15–H145"], "bonds_free_to_break_or_stay": ["Ge11–Br146"]}, "outcome": "No path for this step was found, so the barrier is unknown. One search ended thus: “It reacted in another way first.” The product is the lowest that a separate search with the potential found, relaxed by DFT.", "values": [{"quantity": "barrier", "definition": "No path was found.", "eV": null}, {"quantity": "reaction energy", "definition": "The energy of the products apart less that of the surface before the step. It's negative where the step releases energy. The surface after is the lowest of 3 relaxed forms.", "eV": {"r²SCAN+rVV10": 1.56, "HSE06-D3(BJ)": 1.56, "rev-vdW-DF2": 1.25, "RPBE": 0.87}, "agreement": "The slab's 3 methods with dispersion agree on the sign, and span 0.31 eV, or 20% of r²SCAN+rVV10's value. RPBE, without dispersion, has the same sign as r²SCAN+rVV10.", "zero_point_term_to_add_eV": {"r²SCAN+rVV10": -0.04}}], "states": {"about": "All of these are r²SCAN+rVV10's, unless a key names another method. An atom's number is its place in the cell, and a bonded neighbour is any atom within about 1.3 times the sum of the covalent radii, which at a saddle can be a mere contact. Energies count from the surface before the step, with any arriving gas far away. Stiff vibrations are the harmonic ones above 1300 cm⁻¹, of the atoms around the reacting bonds alone. Bader's charges are left out where their basins were doubtful, and on a slab with covalent bonds between like atoms, where their signs can mislead. Löwdin's are on another scale, and are too positive by the electrons that their orbitals miss, as their mean shows. A slab's gap and edges are those of the whole thin slab at its k-points, surface states and underside included, so they aren't the material's own. Those points omit Γ, so they can overstate even the slab's gap, and serve only to compare states. Where a molecule has no bound empty level, its LUMO is a state of its box. The dipole is the whole cell's, and is positive where its positive end is on top.", "in_order": [{"state": "the surface before the step", "is": "a minimum", "energy_eV": 0.0, "lengths_Å": {"Br146–H145": 4.12, "Sn15–H145": 1.71, "Ge11–Br146": 2.37}, "stiff_vibrations_per_cm": [1874], "bonded_neighbours_Å": {"Ge11": "Br146 2.37, Ge27 2.45, Ge23 2.45, Ge12 2.59", "Sn15": "H145 1.71, Ge27 2.62, Ge31 2.62, Ge16 2.68", "H145": "Sn15 1.71", "Br146": "Ge11 2.37"}, "loewdin_charges_e": {"Ge11": 0.22, "Sn15": 0.36, "H145": -0.06, "Br146": -0.25, "mean of all atoms": 0.03}, "gap_eV": {"r²SCAN+rVV10": 0.75, "HSE06-D3(BJ)": 1.09}, "band_edges_from_the_vacuum_eV": {"r²SCAN+rVV10": {"highest_filled": -5.29, "lowest_empty": -4.54}, "HSE06-D3(BJ)": {"highest_filled": -5.39, "lowest_empty": -4.3}}, "dipole_e_Å": -0.31}, {"state": "the surface after the step", "is": "a minimum", "bonded_neighbours_Å": {"Ge11": "Ge23 2.43, Ge27 2.43, Ge12 2.53", "Sn15": "Ge31 2.72, Ge27 2.72, Ge16 2.75"}, "loewdin_charges_e": {"Ge11": 0.2, "Sn15": 0.09, "mean of all atoms": 0.03}, "gap_eV": {"r²SCAN+rVV10": 0.74, "HSE06-D3(BJ)": 1.08}, "band_edges_from_the_vacuum_eV": {"r²SCAN+rVV10": {"highest_filled": -5.12, "lowest_empty": -4.38}, "HSE06-D3(BJ)": {"highest_filled": -5.21, "lowest_empty": -4.13}}, "dipole_e_Å": -0.07}, {"state": "the leaving gas", "is": "a molecule of HBr", "lengths_Å": {"Br146–H145": 1.42}, "stiff_vibrations_per_cm": [2637], "bonded_neighbours_Å": {"H145": "Br146 1.42", "Br146": "H145 1.42"}, "loewdin_charges_e": {"H145": 0.22, "Br146": -0.14, "mean of all atoms": 0.04}, "homo_lumo_gap_eV": {"r²SCAN+rVV10": 6.8, "HSE06-D3(BJ)": 7.32}}]}, "structures": {"about": "Positions in Å of the reacting groups and the atoms that hold them, with the vacuum along +z. The slab is periodic in its plane, so two bonded atoms may be printed a cell apart. The minima and saddles are r²SCAN+rVV10's.", "the surface before the step": "Ge11 8.84 7.93 15.30; Ge12 11.38 7.98 15.80; Sn15 8.68 12.00 15.49; Ge16 11.31 11.98 14.94; Ge23 8.11 5.90 14.12; Ge27 8.04 9.89 14.08; Ge31 8.04 14.09 14.05; H145 8.29 12.08 17.16; Br146 7.74 8.01 17.39", "the surface after the step": "Ge11 8.99 7.96 14.89; Ge12 11.37 8.00 15.73; Sn15 8.56 12.00 16.00; Ge16 11.11 12.00 14.98; Ge23 8.08 5.84 14.13; Ge27 8.06 10.08 14.13; Ge31 8.07 13.92 14.13"}, "run_times": ["relaxations with the learned potential PET-MAD and D3(BJ) (146 atoms): 85 s on 8 vCPUs (AMD EPYC).", "r²SCAN+rVV10 relaxation in our DFT code, with the learned potential PET-MAD choosing the steps, 10 runs (144 to 148 atoms): 96 to 610 s each on 16 vCPUs (AMD EPYC, Intel Xeon).", "r²SCAN+rVV10 single point in our DFT code, with a search for lower electronic states, 9 runs (144 to 146 atoms): 250 to 2,361 s each on 16 vCPUs (AMD EPYC, AMD EPYC 9755, Intel Xeon).", "search for the step's paths with the learned potential PET-MAD and D3(BJ), 2 runs (146 atoms): 449 to 1,105 s each on 16 vCPUs (Intel Xeon).", "r²SCAN+rVV10 search for saddles and their ends in our DFT code, with the learned potential PET-MAD choosing the steps, 2 runs (146 atoms): 5,652 to 10,802 s each on 16 vCPUs (AMD EPYC, Intel Xeon).", "search for the lowest product with the learned potential PET-MAD and D3(BJ) (146 atoms): 126 s on 16 vCPUs (Intel Xeon).", "r²SCAN+rVV10 relaxation of a molecule in our DFT code, with the learned potential PET-MAD choosing the steps (2 atoms): 11 s on 8 vCPUs (AMD EPYC).", "r²SCAN+rVV10 single point of a molecule in our DFT code, with a search for lower electronic states (2 atoms): 25 s on 8 vCPUs (AMD EPYC 9755).", "rev-vdW-DF2 single point of a molecule in our DFT code, with a search for lower electronic states (2 atoms): 15 s on 8 vCPUs (AMD EPYC).", "RPBE single point of a molecule in our DFT code, with a search for lower electronic states (2 atoms): 9 s on 8 vCPUs (AMD EPYC).", "HSE06-D3(BJ) single point of a molecule in our DFT code, with a search for lower electronic states (2 atoms): 17 s on 8 vCPUs (AMD EPYC).", "rev-vdW-DF2 single point in our DFT code, with a search for lower electronic states, 2 runs (144 to 146 atoms): 175 to 198 s each on 16 vCPUs (AMD EPYC, Intel Xeon).", "RPBE single point in our DFT code, with a search for lower electronic states, 2 runs (144 to 146 atoms): 179 to 193 s each on 16 vCPUs (AMD EPYC).", "HSE06-D3(BJ) single point in our DFT code, with a search for lower electronic states, 2 runs (144 to 146 atoms): 39 to 40 s each on one H100.", "r²SCAN+rVV10 force constants by finite differences in our DFT code, 2 runs (144 to 146 atoms): 1,505 to 1,891 s each on 16 vCPUs (AMD EPYC).", "r²SCAN+rVV10 force constants by finite differences in our DFT code (2 atoms): 28 s on 8 vCPUs (AMD EPYC)."]}